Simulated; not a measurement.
{"formula": "Fe2GeO5", "space_group": "Cmcm", "property": "refractive index and optical absorption", "method": {"name": "r²SCAN+U by independent particles, moved to HSE06's gap, without excitons, local fields, phonons or spin–orbit coupling", "program": "dft", "known_error": "We have no test on magnets, and in our tests on 54 other crystals with direct gaps over 1.2 eV, it missed the refractive index measured below the gap by 3% on average."}, "notes": ["In a magnet one shift for all transitions is crude, and those within an ion's own shell, which colour many such crystals, are missing. Its magnetic order, with its orbitals, has less symmetry than the given structure, and so adds to any difference between polarisations. Domains, or warmth, would average that part out.", "The onsets share the error of HSE06's gap. In our tests on 44 magnetic insulators of 3d metals, HSE06 missed the measured gap, mostly an edge of absorption, by 0.7 eV on average, and was usually too wide.", "The remaining notes are on the crystal's structure and ground state.", "In our tests on oxides, the gap in r²SCAN with a U missed measured ones by 0.5 eV on average, and was about as often too wide as too narrow.", "r²SCAN+U can choose the wrong magnetic order, or give one to a crystal that really has none."], "caution": "Some of these results are doubtful; see the notes after them.", "values": {"refractive_index_at_long_wavelengths": 2.08, "electronic_permittivity": 4.34, "refractive_index_at_589_nm": 2.16, "refractive_index_at_589_nm_by_polarisation": {"along a": 2.17, "along b": 2.19, "along c": 2.13}, "birefringence_at_long_wavelengths": 0.04, "birefringence_at_589_nm": 0.054, "abbe_number": 18, "onset_of_direct_absorption_at_1_per_μm_eV": 3.81, "onset_above_band_gap_eV": 0.19, "onset_of_direct_absorption_at_10_per_μm_eV": 4.07, "direct_absorption_at_589_nm_per_μm": 0, "efficiency_of_an_ideal_solar_cell_0.5_μm_thick_by_direct_absorption_percent": 0.3}, "structure": {"cell": {"a": 3.73, "b": 9.836, "c": 9.661}, "sites": [["Fe", "8f", 0, 0.1373, 0.0688], ["Ge", "4c", 0, 0.8181, 0.25], ["O", "4c", 0, 0.265, 0.25], ["O", "8f", 0, 0.052, 0.6163], ["O", "8f", 0, 0.3065, 0.5921]], "relaxed_in": "r²SCAN+U (U = 2.5 eV on Fe)", "starting_structure": "a calculated one from the Open Quantum Materials Database"}, "ground_state": {"method": "r²SCAN+U", "program": "dft", "energy_above_hull_meV_per_atom": 49, "magnetic_order": "antiferromagnetic"}, "notes_on_the_results": {"notes": ["Every transition is moved up by 0.98 eV, which makes the least direct gap 3.75 eV, as in HSE06. The band gap in HSE06 is 3.61 eV, and without phonons nothing is absorbed between the two.", "The transition across r²SCAN+U's least direct gap is forbidden or nearly so: its Kane energy 2|p|²/m is under 0.01 eV. The first transition at that point whose mean Kane energy is 1 eV or more lies 2.33 eV higher.", "Some polarisation reaches 1 per μm at 3.79 eV, and at 3.88 eV all of them do, a spread of 0.09 eV. By axis, it is first reached at 3.81 eV along a, 3.79 eV along b and 3.88 eV along c.", "Up to 11 eV, the mean ε₂, smoothed by 0.1 eV, has peaks of 6.2 at 5.1 eV and 4.7 at 6.1 eV.", "The order of its spins splits polarisations that the given structure makes alike, so the spread of the onsets is unsure, and the birefringence may owe something to that order."]}, "run_times": {"this_property": ["HSE06 single point with band energies (32 atoms, 24 k-points, bands at 7 k-points, spin-polarised): 68 s on 16 vCPUs (AMD EPYC).", "r²SCAN+U single point with independent-particle optics (32 atoms, 108 k-points, 275 bands, k·p interpolation between the k-points, spin-polarised): 3.0 min on 16 vCPUs (AMD EPYC).", "r²SCAN+U single point with independent-particle optics (32 atoms, 108 k-points, 1 k-point for the optics, 87 empty bands, spin-polarised): 60 s on 16 vCPUs (AMD EPYC).", "Together these used 82 vCPU-minutes."]}}